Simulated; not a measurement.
{"step": "HN(CH3)2* → N(CH3)2* + H*", "covered_by": "Si*, 18 in the cell, or 14.5 a nm²", "face": "tetragonal MoSi₂(112)", "about": "Part of a network of reactions for the thermal atomic layer deposition of MoSi2 on itself. The slab was cut from the crystal at rev-vdW-DF2's lattice (a = 3.215, c = 7.867 Å), and is 8.3 Å thick, with its lowest 57% of atoms held and Si outermost. In rev-vdW-DF2 it had the lowest surface energy of 19 endings of 9 low-index faces that aren't polar, each in its smallest cell, at chemical potentials midway between those of the film's equilibria with its two neighbouring solids. In rev-vdW-DF2's tests of this slab with Cl, CO and an adatom, a finer k-mesh than the energies' moved an energy of adsorption by up to 0.02 eV (1.8%), a wider cell (where the site was the same) by 0.03 eV (2.3%), and more held layers by 0.09 eV (7.4%), where the percentages are of those energies' mean size. Its outer atoms shift off their symmetric places, in patterns that lie within 0.02 eV a cell of one another. The film is taken to be this form of the crystal, though it may grow in another, or be amorphous.", "method": "Plane-wave PAW DFT in our DFT code. rev-vdW-DF2 made the structures and vibrations, from starts that learned potentials proposed, and r²SCAN+rVV10, optB88-vdW and RPBE are single points on those structures. optB88-vdW is close kin to rev-vdW-DF2, so their agreement shows little. RPBE has no dispersion, so it binds large fragments too weakly, to the slab and to each other. A star marks what is adsorbed. Energies are electronic, with no zero-point energy unless they say so. PET-MAD ran with D3 dispersion. The slab is Mo24Si60, with its lowest 48 atoms held, in a cell of 1.24 nm² by 27.5 Å, with a dipole correction. Its k-mesh is 2×2 shifted for structures and 3×3 for energies, which are extrapolated from a Gaussian smearing of 0.2 eV. Each energy had a search for lower electronic states. rev-vdW-DF2's also tested for a magnet, and the other methods have spin only where it found one. In a bond or a structure the slab's atoms are marked (s) and the layer's (l), and z is from the slab's highest atom under the layer alone. Atoms count as bonded within 1.22 times the sum of their covalent radii plus 0.1 Å, and hollows of different stacking aren't told apart. Wavenumbers are with the slab held still, so by the reduced mass the stretch of a bond to one of its atoms is too low, by up to about half where that atom is much the lighter. The layer is held still too, so the stretch of a heavy atom's bond to one of its light atoms can be several times too low. The layer serves as the surface. Its atoms stay near their places in the lowest arrangement found in which all touch the slab, and none of the slab's moves by over about 1.8 Å. Each energy is taken against that layer alone. Whatever the equation names is added to the whole layer. Whether such a layer would form, or last at a process's temperature, isn't tested here. Each reactant and product is at its lowest found, in a cell of its own with the whole layer.", "the_layer_alone_in_rev-vdW-DF2": {"copies_by_their_bonds": {"Si to 1 Si": 10, "Si to 1 Mo and 3 Si": 5, "Si to 1 Mo and 2 Si": 1, "Si to 2 Mo and 4 Si": 1, "Si to 1 Mo and 4 Si": 1}, "contacts_of_bonding_length_between_copies": {"Si–Si": 28}, "it_rebuilds_the_face": "It moves atoms of the slab by up to about 1.4 Å."}, "search": "The learned potential PET-MAD began 18 scans and 40 guesses with the bonds half made, and refined the lowest. DFT tried 2 of its lowest paths, and a lower one may exist. Moves between sites are taken to be faster than the step.", "known_errors": ["Against 15 barriers of small molecules on Ru, Rh, Ir and NiAl, derived from measurements (three are those of functionals that match molecular beams, one of them RPBE), the mean absolute error was 0.41 eV (46% of the mean size) in rev-vdW-DF2, 0.50 (55%) in r²SCAN+rVV10, 0.35 (39%) in optB88-vdW and 0.16 (18%) in RPBE. On average rev-vdW-DF2 put the 7 from the gas 0.56 eV (77%) too low, the 5 splittings on the surface 0.29 eV (31%) too low and the 3 recombinations 0.28 eV (22%) too high. In rev-vdW-DF2, 29 differences between them of over 0.2 eV (0.87 on average) were 58% off, and 86% had the right sign. So rev-vdW-DF2 missed our pass mark (0.2 eV and 25%, with differences under 50% off and 85% right in sign). RPBE met it. Trends between faces are barely tested. No measured case had a halogen, a precursor or a large ligand, or was on Mo or a silicide.", "That check is of clean faces. Among spectators only two values were checked, water's binding among O on Ru and CO's barrier to burning among O on Rh (with 0.44 of a layer, against the measured 0.5), and the mean absolute error was 0.18 eV (20% of the mean size) in rev-vdW-DF2, 0.33 (37%) in r²SCAN+rVV10, 0.18 (21%) in optB88-vdW and 0.27 (30%) in RPBE. These are too few for a pass.", "A lower arrangement may exist. A fragment that is no step's reactant has seldom had such a start.", "Of 161 random states and tops on covered faces, a search twice as long from another seed found one lower by over 0.1 eV for 29 (18%), by 1.12 eV at most, and only a higher one for 25. It found one for 1 of the 2 that had none.", "In 14 random cases with no spin in the narrower cells, VASP's r²SCAN+rVV10 gave the saddles' heights over their two ends within 0.008 eV of this program's on average (1.0% of their mean size), and 0.04 eV at worst."], "outcome": "The top is a saddle that was converged on DFT's forces, with a negative curvature along its mode. DFT relaxations from its two sides gave the structures before and after it. Those could stop at 0.05 eV/Å, so either may be a shelf and no true minimum.", "top_above_the_reactants_eV": {"covered": {"rev-vdW-DF2": 0.78, "r²SCAN+rVV10": 0.75, "optB88-vdW": 0.78, "RPBE": 0.72, "range": "0.06 eV, 8% of their mean size (0.03 eV without RPBE)"}, "clean": {"rev-vdW-DF2": 0.99, "r²SCAN+rVV10": 1.09, "optB88-vdW": 0.99, "RPBE": 1.04}}, "top_above_the_free_molecule_eV": {"covered": {"rev-vdW-DF2": -0.62, "r²SCAN+rVV10": -0.78, "optB88-vdW": -0.69, "RPBE": 0.18, "range": "0.96 eV, 169% of their mean size (0.16 eV without RPBE)", "signs": "differ, but only by RPBE's"}, "clean": {"rev-vdW-DF2": -0.43, "r²SCAN+rVV10": -0.48, "optB88-vdW": -0.43, "RPBE": 0.36}}, "top_above_the_products_eV": {"covered": {"rev-vdW-DF2": 1.3, "r²SCAN+rVV10": 1.32, "optB88-vdW": 1.47, "RPBE": 1.62, "range": "0.32 eV, 22% of their mean size (0.17 eV without RPBE)"}, "clean": {"rev-vdW-DF2": 1.35, "r²SCAN+rVV10": 1.47, "optB88-vdW": 1.44, "RPBE": 1.5}}, "reaction_energy_eV": {"covered": {"rev-vdW-DF2": -0.52, "r²SCAN+rVV10": -0.57, "optB88-vdW": -0.69, "RPBE": -0.89, "range": "0.37 eV, 55% of their mean size (0.17 eV without RPBE)", "signs": "agree"}, "clean": {"rev-vdW-DF2": -0.37, "r²SCAN+rVV10": -0.38, "optB88-vdW": -0.45, "RPBE": -0.46}}, "rise_of_the_top_from_the_clean_face_eV": {"rev-vdW-DF2": -0.19, "r²SCAN+rVV10": -0.3, "optB88-vdW": -0.26, "RPBE": -0.18, "range": "0.12 eV, 52% of their mean size (0.11 eV without RPBE)", "signs": "agree"}, "rates": {"about": "By transition-state theory, at kT/h over the highest in free energy of the top and the two sides, with no tunnelling, diffusion or count of equivalent paths. Where two fragments meet, a constant is per site, and is to be multiplied by both coverages. The adsorbate's atoms vibrate harmonically on a rigid slab, with imaginary modes and those under 50 cm⁻¹ raised to that, which understates the entropy of what is loosely bound. They leave out the layer's own vibrations and the entropy of its arrangements.", "°C": [200, 300, 400], "forward": {"rev-vdW-DF2_zero_point_change_to_the_top_eV": -0.22, "rev-vdW-DF2_prefactor_over_the_top_at_300_°C_per_s": "5.4e+12", "log10_rate_constant_per_s": {"rev-vdW-DF2": [6.7, 7.8, 8.6], "r²SCAN+rVV10": [7.0, 8.1, 8.8], "optB88-vdW": [6.7, 7.8, 8.6], "RPBE": [7.3, 8.3, 9.0], "range": [0.6, 0.5, 0.4], "range_without_RPBE": [0.3, 0.3, 0.2]}}, "backward": {"rev-vdW-DF2_zero_point_change_to_the_top_eV": -0.05, "rev-vdW-DF2_prefactor_over_the_top_at_300_°C_per_s": "1.1e+12", "log10_rate_constant_per_s": {"rev-vdW-DF2": [-1.3, 1.0, 2.7], "r²SCAN+rVV10": [-1.5, 0.9, 2.6], "optB88-vdW": [-3.1, -0.5, 1.4], "RPBE": [-4.7, -1.7, 0.3], "range": [3.4, 2.7, 2.4], "range_without_RPBE": [1.8, 1.5, 1.3]}}, "from_the_gas": {"about": "Of an ideal gas that is trapped at every collision, and then either leaves or takes this step, on 15 sites a nm².", "collisions_per_site_and_s_at_10_Pa": [12000.0, 11000.0, 10000.0], "log10_chance_per_collision": {"rev-vdW-DF2": [0.0, 0.0, 0.0], "r²SCAN+rVV10": [0.0, 0.0, 0.0], "optB88-vdW": [0.0, 0.0, 0.0], "RPBE": [-5.4, -5.1, -4.9], "range": [5.4, 5.1, 4.9], "range_without_RPBE": [0.0, 0.0, 0.0]}}}, "in_rev-vdW-DF2": {"apart": {"HN(CH3)2*": "N to 1 Si", "N(CH3)2*": "N to 1 Si", "H*": "H to 1 Si"}, "along_the_path": {"before": {"eV_against_the_top_on_the_structures_mesh": -0.65, "parting_N5–H6_Å": 1.04, "bonded": "N to 1 Si"}, "top": {"eV_against_the_top_on_the_structures_mesh": 0.0, "parting_N5–H6_Å": 1.55, "bonded": "N to 1 Si; H to 1 Si"}, "after": {"eV_against_the_top_on_the_structures_mesh": -1.03, "parting_N5–H6_Å": 3.69, "bonded": "N to 1 Si; H to 1 Si"}}, "at_the_top": {"bonds_to_the_slab_Å": {"N5–Si(l)": [1.84], "H6–Si(l)": [1.7]}, "own_bonds_Å": {"C1–N5": 1.47, "N5–C7": 1.47}, "bader_charge_e": -0.68, "bader_charges_e": {"C1": 0.32, "N5": -1.29, "C7": 0.31}, "work_function_eV": {"the_layer_alone": 4.72, "with_it": 3.97}, "wavenumbers_cm-1": "871i 84 110 124 198 217 256 271 417 506 902 940 1028 1060 1101 1137 1174 1217 1390 1419 1422 1433 1437 1453 2909 2915 2967 2974 3006 3015", "structure_Å": "C1 0.00 0.00 4.95; H2 -0.41 -0.81 5.58; H3 -0.82 0.45 4.37; H4 0.43 0.78 5.60; N5 1.05 -0.50 4.04; H6 1.47 0.84 3.37; C7 2.24 -0.94 4.78; H8 3.00 -1.32 4.08; H9 1.99 -1.74 5.49; H10 2.67 -0.09 5.33; Si(l) 0.51 -1.48 2.58; Si(l) 2.19 1.90 2.26"}}, "doubts": ["Some of these results are doubtful; see the notes after them."], "notes_on_the_results": {"doubts": ["HN(CH3)2* moves an atom of the slab or the layer by 1.05 Å, so it doesn't simply lie on the face as that was cut.", "The layer itself may not last. In rev-vdW-DF2 a structure of it in which a copy rose out of contact with the slab lay 0.20 eV lower, and was set aside."]}, "run_times": ["a search for a fragment's layers with the learned potential PET-MAD (113 atoms): 2,237 s on 16 vCPUs (AMD EPYC).", "anneals by molecular dynamics, and relaxations with a learned potential, and not DFT (102 atoms): 100 s on one shared H100.", "relaxations with a learned potential, and not DFT (102 atoms): 2 s on one shared H100.", "rev-vdW-DF2 relaxation of a slab in our DFT code, 5 runs (102 atoms): 55 to 182 s each on 16 vCPUs (AMD EPYC, Intel Xeon).", "rev-vdW-DF2 single point on a slab in our DFT code, with a search for lower electronic states, 4 runs (102 to 112 atoms): 35 to 634 s each on 16 vCPUs (AMD EPYC, Intel Xeon).", "a search for a fragment's poses with the learned potential PET-MAD (112 atoms): 571 s on 16 vCPUs (Intel Xeon).", "a search for a step's saddles with the learned potential PET-MAD (112 atoms): 2,100 s on 16 vCPUs (Intel Xeon).", "rev-vdW-DF2 search for a saddle and its ends in our DFT code, with the learned potential PET-MAD choosing the steps (112 atoms): 2,195 s on 16 vCPUs (Intel Xeon).", "r²SCAN+rVV10 single point on a slab in our DFT code, with a search for lower electronic states, 2 runs (102 to 112 atoms): 107 to 176 s each on 16 vCPUs (AMD EPYC).", "optB88-vdW single point on a slab in our DFT code, with a search for lower electronic states, 2 runs (102 to 112 atoms): 81 to 157 s each on 16 vCPUs (Intel Xeon).", "RPBE single point on a slab in our DFT code, with a search for lower electronic states, 2 runs (102 to 112 atoms): 80 to 90 s each on 16 vCPUs (Intel Xeon).", "rev-vdW-DF2 force constants of an adsorbate by finite differences in our DFT code, 2 runs (112 atoms): 494 to 934 s each on 16 vCPUs (AMD EPYC, Intel Xeon)."]}